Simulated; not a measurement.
{"formula": "LiBiNpS4", "space_group": "Imma", "property": "orbital make-up of the electronic states", "method": {"name": "r²SCAN+rVV10, with Löwdin's projections of the states", "program": "our DFT code", "known_error": "In our tests on 61 crystals, our DFT code and VASP agreed within 0.05 eV on a centre and 1 point on a share nine times in ten, but another choice of orbitals often changes a share by 10 to 60% of itself, and typically moves a centre by 0.1 eV, or by 0.3 for an early metal's d and 0.7 for a metal's p."}, "notes": ["Our DFT code projects the states on free atoms' orbitals, made orthogonal by Löwdin's method, and our own script averages over energy, so counts and shares are approximate.", "A shell's centre is the mean energy of the middle 80% of its filled states, over all its element's atoms, and its marks are the means around their 10% and 90% points. Its count includes its share of the bonds, so a formally empty shell has one too.", "Energies are from the valence-band top, and states are counted down to −12 eV, or −17 for Bi 6s, Bi 6p, Np 6d and S 3p. A shell may have gaps between its marks, so its centre is a mean and needn't be a level. Weight in a distant band can pull a mark far out, and the centre too.", "In reality the 5f states of Np are much changed by spin–orbit coupling and by correlation, which are left out, so their figures are only a rough guide.", "The shares of the highest filled and the lowest empty state are means over any states that are degenerate with them. Those within 0.3 eV can differ, since a flatter band nearby can outweigh that state.", "The rest of the states lies in shells that aren't named, such as most elements' outer s, or in no orbital, as between the atoms. Most metals' empty p shells aren't projected on, so their neighbours' counts and shares take in part of that weight.", "The d shell of Np is wide enough to take in part of the neighbours' states, so its weight in the filled states can be too high.", "These states are calculated without spin–orbit coupling, which would split Bi 6p.", "The remaining notes are on the crystal's structure and ground state.", "A partly filled 5f shell has several states in r²SCAN, and a calculation can end in one that is up to 0.1 eV per atom above the lowest, with another gap and another ranking of the magnetic orders.", "The ground state's moments on neptunium are the spins alone, without the orbital moments that spin–orbit coupling brings. The real moments on neptunium, and their order, may be quite different, or they may vanish.", "r²SCAN puts the filled 5f levels of neptunium too high and the empty ones too low, so the real gap may be much wider than r²SCAN's.", "r²SCAN+rVV10 can choose the wrong magnetic order, or give one to a crystal that really has none."], "values": {"filled_shells": {"Bi 6s": {"electrons_per_atom": 2.0, "centre_eV": -9.92, "lower_mark_eV": -13.6, "upper_mark_eV": -1.9}, "Bi 6p": {"electrons_per_atom": 2.1, "centre_eV": null, "lower_mark_eV": null, "upper_mark_eV": -2.6}, "Np 6d": {"electrons_per_atom": 2.3, "centre_eV": null, "lower_mark_eV": null, "upper_mark_eV": -1.7}, "Np 5f": {"electrons_per_atom": 3.9, "centre_eV": -1.1, "lower_mark_eV": -2.3, "upper_mark_eV": -0.5}, "S 3p": {"electrons_per_atom": 4.6, "centre_eV": -2.48, "lower_mark_eV": -4.1, "upper_mark_eV": -1.3}}, "shares_within_0.3_eV_of_the_valence_band_top_percent": {"S 3p": 51, "Np 5f": 36, "Bi 6s": 7, "Np 6d": 3, "Bi 6p": 2, "the rest": 1}, "shares_within_0.3_eV_of_the_conduction_band_bottom_percent": {"Np 5f": 84, "S 3p": 9, "Np 6d": 3, "Bi 6p": 1, "the rest": 3}, "shares_of_the_highest_filled_state_percent": {"S 3p": 60, "Np 5f": 30, "Bi 6s": 8, "Bi 6p": 1, "the rest": 1}, "shares_of_the_lowest_empty_state_percent": {"Np 5f": 86, "S 3p": 6, "Bi 6p": 3, "Np 6d": 3, "the rest": 3}}, "structure": {"cell": {"a": 7.908, "b": 8.015, "c": 11.289}, "sites": [["Li", "4e", 0, 0.25, 0.6274], ["Bi", "4c", 0.25, 0.25, 0.25], ["Np", "4a", 0, 0, 0], ["S", "8h", 0, 0.0019, 0.2367], ["S", "8i", 0.2328, 0.25, 0.0015]], "relaxed_in": "r²SCAN+rVV10", "starting_structure": "a calculated one from the Alexandria database"}, "ground_state": {"method": "r²SCAN+rVV10", "program": "our DFT code", "energy_above_hull_meV_per_atom": 21, "magnetic_order": "antiferromagnetic"}, "notes_on_the_results": {"notes": ["Part of Bi 6p lies far down, among the s bands, which pull its lower mark down to −12.0 eV, and can pull its centre too, which comes out at −4.61 eV, so neither is given as a value.", "Part of Np 6d lies far down, among the s bands, which pull its lower mark down to −12.5 eV, and can pull its centre too, which comes out at −4.72 eV, so neither is given as a value."]}, "run_times": {"this_property": ["Our DFT code, r²SCAN+rVV10 single point with density of states (28 atoms, 5×5×5 k-mesh, 9×9×9 k-mesh for the density of states, spin-polarised): 21 min on 16 vCPUs (Intel Xeon)."]}}